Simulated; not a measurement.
{"formula": "ZrCrGe", "space_group": "Pnma", "property": "electric field gradients and quadrupole couplings", "method": {"name": "r²SCAN", "program": "dft", "known_error": "In our tests on 74 crystals, none a known magnet or with a U, 83 quadrupole couplings lay typically 10% from the measured ones, but small ones can be far off, and in four salts with nearly degenerate d orbitals Fe's Mössbauer splittings were mostly 1.6 to 3 times too large."}, "notes": ["The gradients are for atoms at rest. Vzz is the tensor's principal value of largest size. A coupling is the size of eQVzz/h, for the isotope's tabulated quadrupole moment Q (Stone, IAEA, INDC(NDS)-0833, 2021).", "The gradients are those of the magnetic state, whose order, uneven filling of the orbitals or slight distortion can give a site a gradient or an asymmetry that the structure's symmetry forbids. Where it makes a site's atoms differ, the largest is given. An NQR line leaves out the hyperfine field of that order, which would split it.", "The remaining notes are on the crystal's structure and ground state.", "r²SCAN puts the magnetic metals Cr, Fe and Co too low in energy beside many of their compounds, so one that has been made can seem unstable, most of all where that element is among its competing phases.", "r²SCAN can give a metal moments that are too large, or that the real one lacks, and can choose the wrong order.", "r²SCAN's large moments on Cr made several metals' volumes over 5% too large in our tests."], "caution": "Some of these results are doubtful; see the notes after them.", "structure": {"cell": {"a": 6.789, "b": 3.791, "c": 8.035}, "sites": [["Zr", "4c", 0.0346, 0.25, 0.1706], ["Cr", "4c", 0.1296, 0.25, 0.5575], ["Ge", "4c", 0.2591, 0.25, 0.8627]], "relaxed_in": "r²SCAN", "starting_structure": "a calculated one from the Alexandria database"}, "values": {"sites": {"Zr": {"Vzz_1e21_V_per_m2": -0.81, "asymmetry": 0.94, "isotope": "91Zr", "quadrupole_coupling_size_MHz": 3.44, "highest_NQR_line_MHz": 0.919}, "Cr": {"Vzz_1e21_V_per_m2": -0.43, "asymmetry": 0.77, "Vzz_axis": "at 84° to its shortest bond (to Ge)", "isotope": "53Cr", "quadrupole_coupling_size_MHz": 1.54, "highest_NQR_line_MHz": 0.845}, "Ge": {"Vzz_1e21_V_per_m2": 2.16, "asymmetry": 0.58, "isotope": "73Ge", "quadrupole_coupling_size_MHz": 10.2, "highest_NQR_line_MHz": 1.66}}}, "ground_state": {"method": "r²SCAN", "program": "dft", "energy_above_hull_meV_per_atom": 22, "magnetic_order": "antiferromagnetic"}, "notes_on_the_results": {"notes": ["By Löwdin's projections, Cr's d orbitals hold 5.02 electrons, and dxy + dx²−y² − (dxz + dyz)/2 − dz² is +0.03, with z along the axis of Vzz. These counts move charge from anions to cations, so they compare only between sites with like neighbours, and to about 0.03 electron. A positive imbalance makes Vzz more positive, but uneven p orbitals, which aren't counted, often outweigh it.", "At Zr and Ge, a coarser mesh of k-points may change the gradient by up to a quarter, or by 0.04 × 10²¹ V/m² where it is small.", "Where the asymmetry is near 1, Vzz's sign and axis say little.", "The remaining notes are on the crystal's structure and ground state.", "The crystal lies 22 meV per atom above another structure of this formula, one built by analogy with a form of ZrVGe, in space group I4/mmm."]}, "run_times": {"this_property": ["r²SCAN single point with electric field gradients, 2 runs (12 atoms, spin-polarised): 66 s (420 k-points) and 1.7 min (910 k-points) on 16 vCPUs (AMD EPYC).", "r²SCAN single point (12 atoms, 420 k-points, spin-polarised): 67 s on 16 vCPUs (AMD EPYC).", "Together these used 63 vCPU-minutes."]}}